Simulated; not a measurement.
{"formula": "NiFe(PO4)2", "space_group": "P2_1/m", "property": "Bader charges", "method": {"name": "r²SCAN+U (U = 2.4 eV on Ni and 2.5 eV on Fe), with Bader's analysis of the density", "program": "our DFT code", "known_error": "In our tests on over 100 crystals, our DFT code's and VASP's mean charges of an element differed by 0.01 e in the median, and by about 0.3 e at most, in perchlorates, where our DFT code's match a calculation with all the electrons."}, "notes": ["Sites are numbered by element in the order of the structure's list, and are given only where an element's atoms differ by 0.05 e or more.", "A Bader charge is not an oxidation state: in a salt it's usually smaller, and in an alloy it also counts how the atoms share the space.", "Our own script averages the atoms' charges, and gives any maximum of the density on a bond between two like atoms of a non-metal or metalloid to those atoms.", "The remaining notes are on the crystal's structure and ground state.", "In our tests on oxides, the gap in r²SCAN with a U missed measured ones by 0.5 eV on average, and was about as often too wide as too narrow.", "r²SCAN+U can choose the wrong magnetic order, or give one to a crystal that really has none."], "structure": {"cell": {"a": 4.739, "b": 5.736, "c": 9.685, "beta": 90.72}, "sites": [["Ni", "2e", 0.0701, 0.25, 0.221], ["Fe", "2e", 0.439, 0.25, 0.7272], ["P", "2e", 0.6129, 0.25, 0.4026], ["P", "2e", 0.8927, 0.25, 0.9129], ["O", "2e", 0.2061, 0.25, 0.8895], ["O", "2e", 0.2911, 0.25, 0.3815], ["O", "2e", 0.66, 0.25, 0.5577], ["O", "2e", 0.8269, 0.25, 0.0665], ["O", "4f", 0.2399, 0.5406, 0.6688], ["O", "4f", 0.2619, 0.5432, 0.1624]], "relaxed_in": "r²SCAN+U (U = 2.4 eV on Ni and 2.5 eV on Fe)", "starting_structure": "a calculated one from the Alexandria database"}, "values": {"mean_charges_e": {"Ni": 1.56, "Fe": 2.03, "P": 3.87, "O": -1.42}, "charges_of_unlike_sites_e": {"O1": -1.47, "O2": -1.34, "O3": -1.44, "O4": -1.38, "O5": -1.45, "O6": -1.4}, "mean_basin_volumes_Å3": {"Ni": 8.2, "Fe": 7.7, "P": 2.8, "O": 13.8}}, "ground_state": {"method": "r²SCAN+U", "program": "our DFT code", "energy_above_hull_meV_per_atom": 81, "magnetic_order": "antiferromagnetic"}, "run_times": {"this_property": ["Our DFT code, r²SCAN+U single point with Bader charges (48 atoms, 192 k-points, spin-polarised): 7.2 min on 16 vCPUs (AMD EPYC)."]}}